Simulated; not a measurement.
{"formula": "BaTiSi3O9", "space_group": "P-6c2", "property": "relaxed structure and ground state", "method": {"name": "optB88-vdW", "program": "VASP 6.6.1", "in_general": "The crystal is relaxed with density functional theory in VASP, a plane-wave PAW code, using optB88-vdW, a nonlocal van der Waals functional, with spin. DFT starts from a learned potential's guess (PET-MAD or PET-OMat) where that lies near the starting structure, and from the starting structure too where the guess goes far. A few collinear magnetic orders are tried wherever a moment survives, and the relaxation keeps the starting symmetry unless such an order lowers it. All this is at 0 K, for perfectly ordered crystals, without zero-point energy, spin–orbit coupling or a Hubbard U. VASP gives the energies, forces and stresses, and our own optimiser moves the atoms and the cell, with the stress corrected for the finite cutoff."}, "structure": {"cell": {"a": 6.675, "c": 9.847}, "sites": [["Ba", "2a", 0, 0, 0], ["Ti", "2c", "1/3", "2/3", 0], ["Si", "6k", 0.4468, 0.044, 0.25], ["O", "6k", 0.4104, 0.2726, 0.25], ["O", "12l", 0.0971, 0.4193, 0.1126]], "relaxed_in": "optB88-vdW", "starting_structure": "a measured one from the Crystallography Open Database", "before_relaxation": {"space_group": "P-6c2", "cell": {"a": 6.641, "c": 9.759}, "sites": [["Ba", "2a", 0, 0, 0], ["Ti", "2c", "1/3", "2/3", 0], ["Si", "6k", 0.4484, 0.0439, 0.25], ["O", "6k", 0.4132, 0.2726, 0.25], ["O", "12l", 0.0969, 0.4213, 0.1128]]}}, "values": {"volume_Å3_per_atom": 13.57, "density_g_per_cm3": 3.61, "formation_energy_eV_per_atom": -3.151, "band_gap_eV": 3.19, "least_direct_gap_eV": 3.23, "magnetic_order": "none"}, "measured": ["Measured at an unlisted temperature: a = 6.641 Å and c = 9.759 Å (Fischer, Zeitschrift für Kristallographie 129, 222, 1969; COD 9008168). The relaxed volume is 1.9% larger. In the measured cell, the relaxed fractional coordinates put every atom within 0.02 Å of its measured place."], "notes_on_the_results": {"notes": ["Relaxed BaTiSi₃O₉: space group P-6c2, 28 atoms in the primitive cell, 13.57 Å³ per atom, 3.61 g/cm³", "Neighbours: Ba has 12 O (6 at 2.77 and 6 at 3.45 Å). Ti has 6 O at 1.96 Å [TiO₆ octahedron]. Si has 4 O (2 at 1.62, 1 at 1.65 and 1 at 1.66 Å) [SiO₄ tetrahedron, angles 105 to 113°]. O1 has 2 Si at 1.65 and 1.66 Å (132° apart) and 2 Ba at 3.45 Å. O2 has 1 Si at 1.62 Å, 1 Ti at 1.96 Å (Si–O–Ti 137°) and 1 Ba at 2.77 Å. The shortest Si–Si distance is 3.02 Å, Ti–Si 3.33 Å, Ba–Si 3.76 Å and Ba–Ti 3.85 Å.", "Formation energy: −3.151 eV per atom, from bcc Ba (space group Im-3m), hcp Ti (space group P6_3/mmc), Si (space group Fd-3m) and O₂ molecules.", "Magnetism: no moments survive from a start with parallel spins.", "Band gap (optB88-vdW): 3.19 eV, indirect, from K to Γ. The least direct gap is 3.23 eV, at M."]}, "run_times": {"this_calculation": ["VASP, optB88-vdW single point, 2 runs (28 atoms): 87 s (18 k-points, spin-polarised, light settings) and 48 min (75 k-points) on 32 vCPUs (AMD EPYC).", "The learned potential PET-OMat, finite-difference Hessian to precondition DFT's relaxation (28 atoms): 10 s on 4 vCPUs (AMD EPYC).", "VASP, optB88-vdW relaxation (28 atoms, 18 k-points, 3 steps): 3.0 min on 32 vCPUs (Intel Xeon).", "VASP, optB88-vdW single point with band energies (28 atoms, 48 k-points, bands at 46 k-points): 42 min on 32 vCPUs (AMD EPYC).", "Together these used 50 vCPU-hours."]}}